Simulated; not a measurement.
{"material": "amorphous B₀.₇Al₀.₃O₁.₅ on GaN", "family": "amorphous insulators on GaN and silicon carbide", "design": {"channel": "GaN", "host": "B", "guest": "Al", "share": 0.3, "nitrogen": 0}, "what": "one cell of amorphous B₀.₇Al₀.₃O₁.₅", "formula": "Al15B35O75", "method": "Quenched from the melt with the learned potential PET-MAD, which also gave the vibrations, and relaxed with its cell in r²SCAN (our DFT code). The gap with vibrations is from one snapshot, so its difference from the gap at rest is noisy. A gap is at Γ. It passes over one filled level for every 20 anions, and up to as many empty ones that are spread over fewer than ten atoms. The optical permittivity is from r²SCAN in VASP.", "check_against_measurements": {"summary": "Barriers for holes were compared with 18 photoemission values from three groups, mostly of simple oxides on GaN. A change of insulator within one group's values was 0.63 eV off, against 1.03 eV for predicting no change, but among the metal oxides alone it was hardly better than predicting no change. Barriers for electrons failed the same check (1.6 eV off, no better than no change), and oxynitrides, the interface's own dipole and the other properties are unchecked.", "properties": {"barrier for holes": {"bar": "missed, with an error in a change of 0.63 eV, where 0.5 was allowed and predicting no change gives 1.03", "least_change_taken_as_resolved": "0.65 eV"}}, "failed": {"barrier for electrons": "an error in a change of 1.63 eV, against a bar of 0.50 and 1.60 for predicting no change"}}, "known_limit": "Against 12 measured cases on GaN and SiC, ten of this method's conduction edges were within about 0.8 eV, as often high as low. MgO's was about 3 eV too low, and that of an oxide of Al and Ti 1.5 eV too high. So a change in the barrier for electrons between insulators was no better than predicting none.", "caveats": ["By our own rule, a cell is partly crystallised if its cations' strongest Bragg peak is over half a perfect crystal's. Glassy ones have 0.15 to 0.4 of it, and some lie between.", "The hybrid's gaps of these glasses can miss those of real films by about 2 eV either way. Silica's is 9.9 eV against a measured 8.9 (Afanas'ev and Stesmans, 2000), and MgO's barriers on GaN are 2.3 eV for holes and 0.1 for electrons, against a measured 1.2 and 2.8 (Supardan and colleagues, 2019)."], "quench_ps": 14.1, "partly_crystallised": false, "density_g_cm3": 2.136, "optical_permittivity_zz": 2.226, "gap_ev": {"r2scan": 5.47, "hse06": 6.628, "dielectric_dependent_pbe0": 9.421, "dielectric_dependent_pbe0_with_vibrations": 9.036}, "cations": {"Al": {"anions_around": 4.467, "median_bond_angstrom": 1.807}, "B": {"anions_around": 3.0, "median_bond_angstrom": 1.37}}, "largest_force_left_ev_angstrom": 0.047, "structure_from_learned_potential": {"lattice_angstrom": [[11.884, 0.0, 0.0], [0.0, 11.884, 0.0], [0.0, 0.0, 11.884]], "sites_fractional": [["B", 0.6625, 0.7119, 0.5459], ["O", 0.7089, 0.5663, 0.4099], ["O", 0.1099, 0.5774, 0.4965], ["O", 0.1015, 0.8333, 0.6079], ["O", 0.3313, 0.4854, 0.828], ["O", 0.9041, 0.5654, 0.2667], ["O", 0.3224, 0.2926, 0.8772], ["B", 0.388, 0.5853, 0.8059], ["O", 0.5975, 0.9103, 0.0684], ["O", 0.3393, 0.4396, 0.2947], ["O", 0.2805, 0.6344, 0.4074], ["O", 0.0653, 0.624, 0.0968], ["O", 0.1253, 0.0545, 0.2515], ["O", 0.931, 0.0367, 0.216], ["B", 0.3105, 0.9722, 0.9979], ["O", 0.2882, 0.081, 0.9903], ["B", 0.0622, 0.5922, 0.9903], ["B", 0.0248, 0.0992, 0.2119], ["B", 0.744, 0.3768, 0.0383], ["B", 0.8155, 0.6482, 0.6616], ["O", 0.5078, 0.1322, 0.9233], ["B", 0.2116, 0.8427, 0.6152], ["B", 0.3095, 0.8083, 0.1252], ["Al", 0.0045, 0.5932, 0.7971], ["B", 0.6489, 0.0033, 0.1123], ["B", 0.8488, 0.0199, 0.51], ["B", 0.0661, 0.5057, 0.5756], ["O", 0.2792, 0.7275, 0.0573], ["O", 0.023, 0.2438, 0.4326], ["Al", 0.6727, 0.0804, 0.3427], ["Al", 0.8019, 0.4843, 0.3284], ["B", 0.6184, 0.1326, 0.9443], ["O", 0.4854, 0.3984, 0.9178], ["O", 0.9817, 0.746, 0.7961], ["B", 0.6757, 0.6887, 0.964], ["B", 0.1622, 0.5995, 0.3964], ["Al", 0.3704, 0.5215, 0.4222], ["O", 0.5352, 0.7935, 0.2182], ["O", 0.9211, 0.1056, 0.5353], ["O", 0.4527, 0.8691, 0.3837], ["B", 0.3099, 0.9452, 0.7913], ["O", 0.0954, 0.0585, 0.4508], ["Al", 0.5028, 0.4316, 0.2536], ["O", 0.6411, 0.6069, 0.8934], ["B", 0.1504, 0.0218, 0.3562], ["O", 0.9706, 0.5302, 0.9407], ["Al", 0.8396, 0.9234, 0.2261], ["O", 0.7852, 0.4698, 0.0883], ["O", 0.5098, 0.5342, 0.3661], ["O", 0.0235, 0.4034, 0.5428], ["B", 0.9688, 0.3478, 0.4581], ["B", 0.2262, 0.4217, 0.2699], ["O", 0.2369, 0.9432, 0.3691], ["Al", 0.0376, 0.6007, 0.2374], ["Al", 0.9205, 0.4321, 0.0416], ["O", 0.3361, 0.7863, 0.2447], ["O", 0.945, 0.956, 0.7403], ["O", 0.8755, 0.9073, 0.5381], ["O", 0.28, 0.8198, 0.5221], ["B", 0.3768, 0.3917, 0.8743], ["O", 0.3383, 0.06, 0.7687], ["O", 0.1143, 0.6996, 0.332], ["B", 0.0199, 0.8129, 0.8881], ["B", 0.5979, 0.5547, 0.7999], ["O", 0.3787, 0.0325, 0.5725], ["O", 0.0353, 0.3956, 0.1198], ["O", 0.6643, 0.4717, 0.7521], ["O", 0.3513, 0.4319, 0.5313], ["B", 0.8098, 0.8429, 0.4549], ["Al", 0.3406, 0.2919, 0.5285], ["O", 0.3226, 0.211, 0.6447], ["O", 0.6964, 0.1621, 0.8672], ["O", 0.4871, 0.4423, 0.1123], ["O", 0.638, 0.3425, 0.0231], ["O", 0.5282, 0.2873, 0.3031], ["B", 0.473, 0.1948, 0.3603], ["O", 0.8786, 0.3824, 0.4026], ["O", 0.9224, 0.1506, 0.8181], ["Al", 0.3564, 0.9399, 0.4667], ["O", 0.5274, 0.0966, 0.364], ["B", 0.0125, 0.1386, 0.4714], ["O", 0.1868, 0.3249, 0.2246], ["O", 0.8355, 0.3133, 0.9898], ["B", 0.6518, 0.2984, 0.2937], ["O", 0.3281, 0.9062, 0.8987], ["O", 0.6997, 0.9949, 0.2216], ["O", 0.8177, 0.8346, 0.1151], ["B", 0.8445, 0.808, 0.0093], ["O", 0.5649, 0.6641, 0.5019], ["B", 0.4466, 0.8215, 0.2825], ["O", 0.7765, 0.7407, 0.9429], ["O", 0.1284, 0.8379, 0.8991], ["Al", 0.369, 0.1585, 0.8976], ["O", 0.6714, 0.408, 0.2709], ["O", 0.8309, 0.3649, 0.7723], ["B", 0.9328, 0.0531, 0.7788], ["O", 0.7199, 0.2142, 0.3092], ["O", 0.8953, 0.7058, 0.6089], ["O", 0.0276, 0.2057, 0.168], ["O", 0.6576, 0.0986, 0.0533], ["O", 0.4947, 0.577, 0.759], ["O", 0.9434, 0.8492, 0.9659], ["O", 0.322, 0.9195, 0.1001], ["O", 0.7034, 0.6654, 0.6434], ["B", 0.778, 0.4619, 0.7561], ["Al", 0.9655, 0.8265, 0.658], ["O", 0.1489, 0.5063, 0.3044], ["B", 0.6006, 0.5869, 0.4242], ["Al", 0.2377, 0.7803, 0.3713], ["O", 0.3401, 0.6848, 0.8248], ["Al", 0.2357, 0.7346, 0.914], ["O", 0.8456, 0.8461, 0.3494], ["O", 0.3744, 0.2178, 0.4099], ["O", 0.8466, 0.5622, 0.7395], ["B", 0.0827, 0.3063, 0.1716], ["O", 0.6094, 0.7109, 0.0565], ["O", 0.7513, 0.0332, 0.4549], ["B", 0.3461, 0.1013, 0.6549], ["B", 0.5346, 0.3983, 0.0198], ["Al", 0.8119, 0.2463, 0.8561], ["O", 0.7105, 0.7975, 0.4892], ["O", 0.0698, 0.534, 0.6847], ["B", 0.5838, 0.805, 0.114], ["O", 0.2689, 0.881, 0.7095], ["O", 0.1306, 0.6204, 0.9035]]}, "structure_after_r2scan": {"lattice_angstrom": [[11.214, -0.048, 0.041], [-0.048, 12.024, -0.044], [0.041, -0.044, 11.432]], "sites_fractional": [["B", 0.6686, 0.7182, 0.5492], ["O", 0.7189, 0.5376, 0.4656], ["O", 0.0911, 0.5682, 0.4951], ["O", 0.1435, 0.8219, 0.5624], ["O", 0.3245, 0.4917, 0.8525], ["O", 0.8934, 0.551, 0.2871], ["O", 0.3048, 0.2985, 0.8975], ["B", 0.3912, 0.5836, 0.8186], ["O", 0.5789, 0.8986, 0.0479], ["O", 0.3404, 0.4527, 0.311], ["O", 0.2768, 0.6431, 0.4314], ["O", 0.0357, 0.6431, 0.1005], ["O", 0.1313, 0.0755, 0.2511], ["O", 0.9291, 0.0527, 0.1955], ["B", 0.3203, 0.9779, 0.0178], ["O", 0.3, 0.0861, 0.0174], ["B", 0.048, 0.6058, 0.9925], ["B", 0.028, 0.1156, 0.2], ["B", 0.7484, 0.3519, 0.0366], ["B", 0.8364, 0.6578, 0.6439], ["O", 0.5053, 0.14, 0.8883], ["B", 0.2544, 0.8512, 0.606], ["B", 0.3167, 0.812, 0.1494], ["Al", 0.0208, 0.5984, 0.7887], ["B", 0.6335, 0.9934, 0.0898], ["B", 0.8109, 0.0079, 0.5121], ["B", 0.0991, 0.4924, 0.5799], ["O", 0.2851, 0.7309, 0.0791], ["O", 0.0336, 0.2171, 0.4527], ["Al", 0.6134, 0.0435, 0.3493], ["Al", 0.8079, 0.4613, 0.3666], ["B", 0.621, 0.1286, 0.9131], ["O", 0.4868, 0.3932, 0.9272], ["O", 0.0076, 0.7542, 0.772], ["B", 0.684, 0.6771, 0.9479], ["B", 0.1568, 0.6079, 0.4008], ["Al", 0.3655, 0.5262, 0.451], ["O", 0.5518, 0.7825, 0.2145], ["O", 0.8787, 0.1025, 0.5278], ["O", 0.4966, 0.9129, 0.3632], ["B", 0.3069, 0.9524, 0.8029], ["O", 0.0515, 0.0248, 0.4374], ["Al", 0.5027, 0.4251, 0.2782], ["O", 0.6643, 0.5824, 0.8857], ["B", 0.1379, 0.0188, 0.3513], ["O", 0.9591, 0.5422, 0.9307], ["Al", 0.8322, 0.942, 0.2064], ["O", 0.7872, 0.4422, 0.0952], ["O", 0.5159, 0.5199, 0.3993], ["O", 0.0996, 0.3754, 0.5392], ["B", 0.0018, 0.3254, 0.4778], ["B", 0.2267, 0.4363, 0.2712], ["O", 0.2326, 0.9484, 0.3715], ["Al", 0.0217, 0.6119, 0.246], ["Al", 0.9238, 0.4292, 0.0225], ["O", 0.3506, 0.7923, 0.2717], ["O", 0.0088, 0.9656, 0.7025], ["O", 0.8653, 0.9027, 0.5334], ["O", 0.3409, 0.8433, 0.5195], ["B", 0.3686, 0.3939, 0.8918], ["O", 0.3022, 0.0677, 0.7814], ["O", 0.1064, 0.7076, 0.3429], ["B", 0.0259, 0.8273, 0.8701], ["B", 0.609, 0.5423, 0.7871], ["O", 0.3384, 0.051, 0.5771], ["O", 0.0558, 0.4032, 0.0886], ["O", 0.6757, 0.4712, 0.718], ["O", 0.3226, 0.4411, 0.5597], ["B", 0.8119, 0.8397, 0.4362], ["Al", 0.2544, 0.3136, 0.5491], ["O", 0.2502, 0.2159, 0.6598], ["O", 0.7086, 0.1582, 0.8366], ["O", 0.4983, 0.4304, 0.1304], ["O", 0.6374, 0.3109, 0.0308], ["O", 0.5039, 0.2855, 0.3367], ["B", 0.4207, 0.2092, 0.3867], ["O", 0.9038, 0.3755, 0.4467], ["O", 0.9482, 0.151, 0.7855], ["Al", 0.3743, 0.9811, 0.4487], ["O", 0.4612, 0.101, 0.3857], ["B", 0.9864, 0.1152, 0.4711], ["O", 0.1927, 0.3379, 0.2234], ["O", 0.8445, 0.3079, 0.9654], ["B", 0.6354, 0.2742, 0.3272], ["O", 0.3384, 0.9158, 0.9121], ["O", 0.6757, 0.9935, 0.2083], ["O", 0.8129, 0.8544, 0.0883], ["B", 0.8388, 0.8264, 0.978], ["O", 0.5643, 0.6607, 0.5248], ["B", 0.4712, 0.8308, 0.286], ["O", 0.782, 0.7403, 0.9195], ["O", 0.1329, 0.8423, 0.9154], ["Al", 0.3569, 0.1651, 0.9034], ["O", 0.6778, 0.3794, 0.3081], ["O", 0.8515, 0.3655, 0.7413], ["B", 0.975, 0.057, 0.7449], ["O", 0.6833, 0.1769, 0.3335], ["O", 0.9211, 0.7055, 0.5792], ["O", 0.031, 0.2203, 0.1531], ["O", 0.6547, 0.081, 0.0217], ["O", 0.4963, 0.5641, 0.7574], ["O", 0.9288, 0.8803, 0.918], ["O", 0.3282, 0.9221, 0.1223], ["O", 0.7223, 0.6975, 0.6538], ["B", 0.7964, 0.4621, 0.7249], ["Al", 0.9943, 0.8281, 0.6258], ["O", 0.1476, 0.5222, 0.2968], ["B", 0.6063, 0.5697, 0.4641], ["Al", 0.2338, 0.791, 0.4038], ["O", 0.3541, 0.6877, 0.8377], ["Al", 0.2451, 0.7402, 0.9301], ["O", 0.8531, 0.8621, 0.3298], ["O", 0.3173, 0.2413, 0.4294], ["O", 0.8673, 0.5637, 0.7131], ["B", 0.0935, 0.3182, 0.1543], ["O", 0.6092, 0.7021, 0.0385], ["O", 0.7009, 0.004, 0.4695], ["B", 0.2964, 0.1144, 0.6625], ["B", 0.5386, 0.3815, 0.0325], ["Al", 0.8288, 0.2445, 0.8243], ["O", 0.7151, 0.7754, 0.4582], ["O", 0.0972, 0.5133, 0.6934], ["B", 0.5847, 0.7956, 0.0998], ["O", 0.2759, 0.8787, 0.7191], ["O", 0.1326, 0.6304, 0.9108]]}, "run_times": ["r²SCAN and HSE06 on the channel's crystal in our DFT code (4 atoms): 11 s on 16 vCPUs (Intel Xeon).", "melt, quench and vibrations of the glass with PET-MAD, 6 runs (125 atoms): 2,327 to 3,425 s each on 4 vCPUs (AMD EPYC).", "r²SCAN relaxation of the glass in our DFT code, 6 runs (125 atoms): 206 to 721 s each on 16 vCPUs (AMD EPYC, Intel Xeon).", "levels of the glass in our DFT code, once with HSE06 and twice with dielectric-dependent PBE0, 6 runs (125 atoms): 221 to 334 s each on 16 vCPUs (AMD EPYC).", "melt and quench of the insulator on the channel with PET-MAD, 10 runs (312 atoms): 1,132 to 2,478 s each on 16 vCPUs (AMD EPYC, Intel Xeon).", "r²SCAN relaxation of the stack in our DFT code, 10 runs (402 atoms): 334 to 1,125 s each on 16 vCPUs (AMD EPYC, Intel Xeon)."]}